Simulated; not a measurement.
{"material": "Rh₃Se₈ on Ga₂AsP(001)", "family": "metallic compounds on III–V and II–VI semiconductors", "design": {"semiconductor": "Ga2AsP", "face": "(001)", "contact": "Rh3Se8"}, "name": "Rh₃Se₈ on Ga₂AsP(001)", "semiconductor": "Ga2AsP", "semiconductor_face": "(001)", "contact": "Rh3Se8", "contact_structure": "relaxed from COD 9008145", "contact_space_group": "R-3", "spin": "none, so any magnetic order is left out", "terminating_element": null, "segregated_element": null, "method": "Periodic cells of alternating semiconductor and contact, each with two interfaces and its own orientation of the contact, which takes the strain. The learned potential PET-MAD chose each cell's endings and arrangement. Our DFT code then relaxed all but the semiconductor's middle in r²SCAN (PAW, 480 eV). A barrier joins r²SCAN's Fermi level to the bulk's HSE06 band edges through the electrostatic potential in that middle, with spin–orbit coupling in the valence edge. It and the interface energy are means of the cell's two interfaces. The interface energy is against the bulk semiconductor and the strained contact, whose strain energy is the learned potential's, at the chemical potentials given, which are in the middle of any range that is left free, and against the pure element for any added atoms. That with no reservoir has each cell at the potentials that favour it least, of those that the two crystals allow with the difference between the two mixed elements held as given. A relaxation has settled once its forces are under 0.12 eV/Å and the next step promises under 0.03 eV, or once they are under 0.35 eV/Å and two steps have gained under 0.03 eV.", "check_against_measurements": {"summary": "This method failed its comparison with measurements on such contacts. Against 47 published barriers of cleanly laid contacts on III–V crystals, nearly all pure metals and two on an antimony-covered face, it was 0.30 eV off (root mean square), and 0.19 eV too low on average. The difference between two contacts on one crystal was 0.22 eV off, which is worse than the 0.17 eV of predicting none, though the difference between two semiconductors under one metal did beat that. These compounds, the ordered alloys and interface energies are unchecked. So these values are this method's, and aren't known to be a real contact's.", "properties": {}}, "notes": ["arsenic's chemical potential is against its layers as r²SCAN relaxed them, which lie much further apart than in grey arsenic", "every interface is clean and at 0 K; the search lets the outer 3 to 4 Å of each crystal mix, which for a reactive metal can take up most or all of the contact, as that may be only 11 Å thick", "the search is short and can miss the lowest arrangement, and the barriers have no image lowering or band bending", "the k-mesh is shifted to leave out the zone's centre, so states at a band's very edge aren't sampled; a negative barrier means that the Fermi level lies in the band, and its size is rough", "VASP supplied the band edges' small steps from the k-mesh to the true extrema, and the spin–orbit shift", "the two mixed elements' chemical potentials differ as the energies of formation of GaAs and GaP do, or as nearly as the contact allows", "Ga₂AsP is an ordered crystal, which stands for the alloy with equal parts"], "caution": "Some of these results are doubtful; see the notes after them.", "electron_barrier_eV": 1.23, "hole_barrier_eV": 0.58, "hse06_band_gap_eV": 1.81, "interface_energy_J_per_m2": 0.39, "interface_energy_with_no_reservoir_J_per_m2": 0.94, "values_are": "means over the cells", "cells_without_a_result": 0, "barrier_standard_error_eV": 0.17, "barrier_standard_error_is": "from these cells' scatter", "chemical_potentials_against_the_elements_eV": {"Ga": -0.44, "As": -0.44, "P": -0.59, "Rh": -0.84, "Se": -0.31}, "cells": [{"contact_face": "(10-11)", "contact_strains_percent": [3.8, 2.6], "area_angstrom2": 77.2, "formula": "As20Ga46P20Rh12Se42", "electron_barrier_eV": 1.4, "hole_barrier_eV": 0.41, "interface_energy_J_per_m2": 0.34, "rough_electron_barriers_at_the_semiconductors_upper_and_lower_faces_from_the_field_in_its_middle_eV": [1.68, 1.12], "k_mesh": [4, 4, 1], "largest_force_eV_per_angstrom": 0.084, "relaxation_settled": true, "thickest_mixed_layer_angstrom": 1.2, "contact_atoms": 54, "contact_atoms_over_3.6_angstrom_from_the_semiconductors": 40, "structure_from_the_learned_potential": {"lattice_angstrom": [[-7.861, -3.931, 0.0], [3.93, -7.861, 0.0], [1.22, -1.062, 41.085]], "species": ["Se", "Se", "Se", "Se", "Rh", "Rh", "Rh", "Rh", "Se", "Se", "Se", "Se", "Se", "Se", "Se", "Se", "Se", "Se", "Ga", "Ga", "Ga", "Ga", "Ga", "As", "As", "As", "As", "As", "Ga", "Ga", "Ga", "Ga", "Ga", "P", "P", "P", "P", "P", "Ga", "Ga", "Ga", "Ga", "Ga", "As", "As", "As", "As", "As", "Ga", "Ga", "Ga", "Ga", "Ga", "P", "P", "P", "P", "P", "Ga", "Ga", "Ga", "Ga", "Ga", "As", "As", "As", "As", "As", "Ga", "Ga", "Ga", "Ga", "Ga", "P", "P", "P", "P", "P", "Ga", "Ga", "Ga", "Ga", "Ga", "As", "As", "As", "As", "As", "Ga", "Ga", "Ga", "Ga", "Ga", "P", "P", "P", "P", "P", "Ga", "Ga", "Ga", "Ga", "Ga", "Se", "Se", "Se", "Se", "Se", "Ga", "Se", "Se", "Se", "Rh", "Rh", "Se", "Se", "Se", "Se", "Se", "Se", "Se", "Se", "Rh", "Rh", "Rh", "Rh", "Se", "Se", "Se", "Se", "Se", "Se", "Se", "Se", "Rh", "Rh", "Se", "Se", "Se", "Se"], "cartesian_positions_angstrom": [[-4.05, -5.892, -16.859], [1.844, -7.894, -16.824], [-3.486, -9.331, -16.784], [-1.516, -3.467, -16.757], [0.01, -1.451, -16.384], [-4.04, -3.342, -16.358], [-1.949, -7.365, -16.296], [1.876, -5.332, -16.17], [-6.469, -3.404, -15.651], [-5.99, -6.795, -15.614], [-0.085, -8.865, -15.591], [-0.595, -5.377, -15.543], [2.534, -5.797, -13.726], [-1.998, -7.87, -12.774], [2.007, -8.041, -12.715], [-2.008, -3.618, -12.637], [-5.86, -4.348, -12.557], [-5.904, -7.648, -12.528], [-0.134, -7.873, -11.267], [-3.918, -3.928, -11.174], [-3.788, -7.811, -11.159], [-7.766, -3.993, -11.156], [-0.181, -3.91, -11.125], [-0.003, -5.924, -9.79], [-3.924, -9.832, -9.792], [-0.028, -9.805, -9.762], [-3.884, -5.876, -9.704], [-0.011, -1.975, -9.673], [1.972, -5.898, -8.343], [-1.974, -9.823, -8.313], [-2.003, -1.954, -8.292], [-5.869, -5.903, -8.288], [-1.939, -5.91, -8.281], [-5.893, -7.878, -6.96], [-5.894, -3.927, -6.956], [-1.964, -7.873, -6.944], [-1.966, -3.931, -6.952], [1.959, -7.848, -6.958], [-3.93, -7.862, -5.61], [-3.93, -3.931, -5.61], [0.0, -7.862, -5.61], [0.0, -3.931, -5.61], [0.0, 0.0, -5.61], [-3.93, -5.896, -4.171], [-3.93, -1.965, -4.171], [0.0, -5.896, -4.171], [0.0, -1.965, -4.171], [-3.93, -9.827, -4.171], [-5.896, -5.896, -2.731], [-1.965, -9.827, -2.731], [-1.965, -5.896, -2.731], [-1.965, -1.965, -2.731], [1.965, -5.896, -2.731], [-5.896, -7.862, -1.39], [-5.896, -3.931, -1.39], [-1.965, -7.862, -1.39], [-1.965, -3.931, -1.39], [1.965, -7.862, -1.39], [-3.93, -7.862, -0.048], [-3.93, -3.931, -0.048], [0.0, -7.862, -0.048], [0.0, -3.931, -0.048], [0.0, 0.0, -0.048], [-3.93, -5.896, 1.39], [-3.93, -1.965, 1.39], [0.0, -5.896, 1.39], [0.0, -1.965, 1.39], [-3.93, -9.827, 1.39], [-5.896, -5.896, 2.83], [-1.965, -9.827, 2.83], [-1.965, -5.896, 2.83], [-1.965, -1.965, 2.83], [1.965, -5.896, 2.83], [-5.896, -7.862, 4.172], [-5.896, -3.931, 4.172], [-1.965, -7.862, 4.172], [-1.965, -3.931, 4.172], [1.965, -7.862, 4.172], [-3.93, -7.862, 5.513], [-3.93, -3.931, 5.513], [0.0, -7.862, 5.513], [0.0, -3.931, 5.513], [0.0, 0.0, 5.513], [-3.935, -5.898, 6.942], [-3.928, -1.967, 6.943], [0.004, -5.897, 6.937], [-0.007, -1.967, 6.939], [-3.929, -9.827, 6.944], [-1.961, -5.903, 8.382], [-5.909, -5.905, 8.388], [-1.96, -9.817, 8.393], [1.965, -5.883, 8.393], [-1.964, -1.97, 8.4], [-5.901, -3.934, 9.71], [1.964, -7.858, 9.719], [-1.978, -7.856, 9.721], [-1.957, -3.945, 9.722], [-5.889, -7.856, 9.728], [-3.928, -4.084, 11.051], [-0.008, -7.751, 11.056], [-3.933, -11.662, 11.066], [0.009, -4.045, 11.077], [-3.931, -7.84, 11.13], [-0.162, -9.868, 12.434], [0.079, -1.942, 12.484], [-3.893, -9.789, 12.529], [-3.998, -5.912, 12.562], [0.028, -5.912, 12.566], [-2.042, -1.979, 13.668], [-1.921, -8.575, 15.17], [-1.19, -3.802, 15.287], [3.555, -7.799, 15.395], [-2.072, -1.57, 16.053], [-3.894, -7.761, 16.198], [-0.04, -8.006, 16.551], [-3.214, -3.756, 16.514], [-5.83, -6.462, 16.54], [2.734, -5.861, 16.559], [-2.801, -7.01, 18.196], [-0.854, -1.105, 18.238], [-0.269, -4.617, 18.254], [-2.228, -10.473, 18.243], [1.159, -2.566, 18.876], [-0.813, -8.422, 18.917], [3.115, -6.524, 18.944], [-2.762, -4.546, 18.874], [0.648, -6.434, 19.572], [-5.24, -4.475, 19.473], [-4.708, -7.947, 19.622], [-2.708, -2.036, 19.621], [-2.373, -5.447, 21.176], [3.526, -7.398, 21.256], [0.231, -2.931, 21.183], [-1.727, -8.851, 21.208], [-3.774, -7.468, 21.873], [-1.814, -1.565, 21.894], [0.095, -8.039, 22.554], [-5.788, -6.066, 22.485], [-5.143, -9.524, 22.601], [-3.182, -3.61, 22.502]]}, "structure_relaxed_in_r2scan": {"lattice_angstrom": [[-7.861, -3.931, 0.0], [3.93, -7.861, 0.0], [1.23, -1.086, 41.103]], "species": ["Se", "Se", "Se", "Se", "Rh", "Rh", "Rh", "Rh", "Se", "Se", "Se", "Se", "Se", "Se", "Se", "Se", "Se", "Se", "Ga", "Ga", "Ga", "Ga", "Ga", "As", "As", "As", "As", "As", "Ga", "Ga", "Ga", "Ga", "Ga", "P", "P", "P", "P", "P", "Ga", "Ga", "Ga", "Ga", "Ga", "As", "As", "As", "As", "As", "Ga", "Ga", "Ga", "Ga", "Ga", "P", "P", "P", "P", "P", "Ga", "Ga", "Ga", "Ga", "Ga", "As", "As", "As", "As", "As", "Ga", "Ga", "Ga", "Ga", "Ga", "P", "P", "P", "P", "P", "Ga", "Ga", "Ga", "Ga", "Ga", "As", "As", "As", "As", "As", "Ga", "Ga", "Ga", "Ga", "Ga", "P", "P", "P", "P", "P", "Ga", "Ga", "Ga", "Ga", "Ga", "Se", "Se", "Se", "Se", "Se", "Ga", "Se", "Se", "Se", "Rh", "Rh", "Se", "Se", "Se", "Se", "Se", "Se", "Se", "Se", "Rh", "Rh", "Rh", "Rh", "Se", "Se", "Se", "Se", "Se", "Se", "Se", "Se", "Rh", "Rh", "Se", "Se", "Se", "Se"], "cartesian_positions_angstrom": [[-4.058, -5.866, -16.868], [1.834, -7.874, -16.838], [-3.486, -9.294, -16.774], [-1.536, -3.433, -16.738], [-0.016, -1.441, -16.384], [-4.065, -3.328, -16.349], [-1.953, -7.353, -16.3], [1.874, -5.314, -16.176], [-6.498, -3.387, -15.664], [-6.006, -6.777, -15.63], [-0.115, -8.863, -15.574], [-0.602, -5.358, -15.56], [2.515, -5.82, -13.737], [-1.996, -7.864, -12.739], [2.005, -8.072, -12.694], [-2.008, -3.572, -12.612], [-5.849, -4.364, -12.545], [-5.89, -7.674, -12.503], [-0.122, -7.878, -11.25], [-3.913, -3.935, -11.159], [-3.778, -7.831, -11.138], [-7.759, -3.996, -11.151], [-0.174, -3.916, -11.116], [-0.004, -5.927, -9.779], [-3.921, -9.844, -9.778], [-0.023, -9.814, -9.753], [-3.883, -5.883, -9.698], [-0.005, -1.978, -9.67], [1.971, -5.9, -8.33], [-1.97, -9.828, -8.299], [-1.996, -1.963, -8.281], [-5.87, -5.902, -8.278], [-1.94, -5.914, -8.271], [-5.892, -7.877, -6.965], [-5.893, -3.93, -6.954], [-1.964, -7.875, -6.945], [-1.964, -3.936, -6.952], [1.96, -7.851, -6.962], [-3.93, -7.862, -5.61], [-3.93, -3.931, -5.61], [0.0, -7.862, -5.61], [0.0, -3.931, -5.61], [0.0, 0.0, -5.61], [-3.93, -5.896, -4.171], [-3.93, -1.965, -4.171], [0.0, -5.896, -4.171], [0.0, -1.965, -4.171], [-3.93, -9.827, -4.171], [-5.896, -5.896, -2.731], [-1.965, -9.827, -2.731], [-1.965, -5.896, -2.731], [-1.965, -1.965, -2.731], [1.965, -5.896, -2.731], [-5.896, -7.862, -1.39], [-5.896, -3.931, -1.39], [-1.965, -7.862, -1.39], [-1.965, -3.931, -1.39], [1.965, -7.862, -1.39], [-3.93, -7.862, -0.048], [-3.93, -3.931, -0.048], [0.0, -7.862, -0.048], [0.0, -3.931, -0.048], [0.0, 0.0, -0.048], [-3.93, -5.896, 1.39], [-3.93, -1.965, 1.39], [0.0, -5.896, 1.39], [0.0, -1.965, 1.39], [-3.93, -9.827, 1.39], [-5.896, -5.896, 2.83], [-1.965, -9.827, 2.83], [-1.965, -5.896, 2.83], [-1.965, -1.965, 2.83], [1.965, -5.896, 2.83], [-5.896, -7.862, 4.172], [-5.896, -3.931, 4.172], [-1.965, -7.862, 4.172], [-1.965, -3.931, 4.172], [1.965, -7.862, 4.172], [-3.93, -7.862, 5.513], [-3.93, -3.931, 5.513], [0.0, -7.862, 5.513], [0.0, -3.931, 5.513], [0.0, 0.0, 5.513], [-3.935, -5.896, 6.947], [-3.926, -1.966, 6.946], [0.006, -5.896, 6.94], [-0.004, -1.965, 6.942], [-3.923, -9.826, 6.948], [-1.959, -5.905, 8.38], [-5.908, -5.901, 8.389], [-1.954, -9.821, 8.395], [1.97, -5.883, 8.39], [-1.962, -1.97, 8.394], [-5.894, -3.933, 9.72], [1.97, -7.858, 9.716], [-1.97, -7.858, 9.724], [-1.954, -3.943, 9.718], [-5.884, -7.852, 9.729], [-3.916, -4.082, 11.047], [0.002, -7.759, 11.045], [-3.932, -11.668, 11.056], [0.01, -4.043, 11.059], [-3.925, -7.832, 11.114], [-0.149, -9.864, 12.439], [0.101, -1.949, 12.475], [-3.923, -9.784, 12.521], [-3.94, -5.914, 12.561], [0.039, -5.91, 12.556], [-2.015, -1.994, 13.644], [-1.938, -8.739, 15.226], [-1.243, -3.804, 15.274], [3.474, -7.76, 15.314], [-2.071, -1.567, 16.054], [-3.94, -7.811, 16.218], [-0.073, -8.033, 16.552], [-3.245, -3.75, 16.538], [-5.838, -6.442, 16.534], [2.68, -5.872, 16.565], [-2.817, -7.017, 18.176], [-0.846, -1.109, 18.232], [-0.272, -4.62, 18.268], [-2.234, -10.454, 18.24], [1.151, -2.545, 18.867], [-0.839, -8.418, 18.93], [3.158, -6.524, 18.928], [-2.778, -4.551, 18.875], [0.65, -6.445, 19.584], [-5.252, -4.488, 19.472], [-4.669, -7.923, 19.614], [-2.72, -2.023, 19.631], [-2.366, -5.44, 21.17], [3.542, -7.388, 21.263], [0.226, -2.914, 21.177], [-1.727, -8.84, 21.224], [-3.758, -7.459, 21.881], [-1.796, -1.554, 21.912], [0.113, -8.047, 22.567], [-5.782, -6.064, 22.491], [-5.136, -9.514, 22.607], [-3.178, -3.601, 22.507]]}}, {"contact_face": "(10-11)", "contact_strains_percent": [3.8, 2.6], "area_angstrom2": 77.2, "formula": "As25Ga52P20Rh16Se48", "electron_barrier_eV": 1.06, "hole_barrier_eV": 0.75, "interface_energy_J_per_m2": 0.44, "rough_electron_barriers_at_the_semiconductors_upper_and_lower_faces_from_the_field_in_its_middle_eV": [1.11, 1.0], "k_mesh": [4, 4, 1], "largest_force_eV_per_angstrom": 0.054, "relaxation_settled": true, "thickest_mixed_layer_angstrom": 0.1, "contact_atoms": 64, "contact_atoms_over_3.6_angstrom_from_the_semiconductors": 52, "structure_from_the_learned_potential": {"lattice_angstrom": [[-7.861, 3.931, 0.0], [-3.93, -7.861, 0.0], [0.459, -3.839, 45.384]], "species": ["Se", "Se", "Se", "Se", "Rh", "Rh", "Rh", "Rh", "Se", "Se", "Se", "Se", "Se", "Se", "Ga", "Se", "Se", "Ga", "Ga", "Ga", "Ga", "Ga", "As", "As", "As", "As", "As", "Ga", "Ga", "Ga", "Ga", "Ga", "P", "P", "P", "P", "P", "Ga", "Ga", "Ga", "Ga", "Ga", "As", "As", "As", "As", "As", "Ga", "Ga", "Ga", "Ga", "Ga", "P", "P", "P", "P", "P", "Ga", "Ga", "Ga", "Ga", "Ga", "As", "As", "As", "As", "As", "Ga", "Ga", "Ga", "Ga", "Ga", "P", "P", "P", "P", "P", "Ga", "Ga", "Ga", "Ga", "Ga", "As", "As", "As", "As", "As", "Ga", "Ga", "Ga", "Ga", "Ga", "P", "P", "P", "P", "P", "Ga", "Ga", "Ga", "Ga", "Ga", "As", "As", "As", "As", "As", "Ga", "Ga", "Ga", "Ga", "Ga", "Ga", "Se", "Se", "Se", "Se", "Se", "Se", "Se", "Se", "Rh", "Rh", "Rh", "Rh", "Se", "Se", "Se", "Se", "Se", "Se", "Se", "Se", "Rh", "Rh", "Se", "Se", "Se", "Se", "Se", "Se", "Se", "Se", "Rh", "Rh", "Rh", "Rh", "Se", "Se", "Se", "Se", "Se", "Se", "Se", "Se", "Rh", "Rh", "Se", "Se", "Se", "Se"], "cartesian_positions_angstrom": [[-6.109, 1.172, -16.112], [-1.748, -2.212, -16.042], [-7.657, -4.189, -16.012], [-4.151, -4.752, -15.933], [-7.515, 3.254, -15.444], [-3.64, 1.078, -15.416], [-5.54, -2.741, -15.348], [-9.54, -0.8, -15.346], [-7.037, -0.692, -14.858], [-5.084, -6.617, -14.71], [-3.586, -1.336, -14.698], [-9.511, -3.231, -14.701], [-8.002, 2.666, -13.088], [-4.313, 1.373, -13.025], [-6.61, 0.615, -12.78], [-6.124, -3.624, -12.709], [-9.942, -0.477, -12.644], [-4.119, -3.994, -11.394], [-10.82, -4.006, -11.258], [-8.238, -3.903, -11.22], [-8.023, -0.111, -11.016], [-4.001, 0.127, -10.98], [-3.935, -5.974, -9.921], [-3.909, -2.015, -9.872], [-7.838, 2.001, -9.749], [-7.885, -2.039, -9.653], [-7.852, -5.789, -9.618], [-9.899, -1.936, -8.328], [-1.944, -1.918, -8.332], [-5.867, -1.97, -8.322], [-5.804, -5.945, -8.32], [-5.943, 1.932, -8.235], [-9.849, -3.914, -6.953], [-1.983, -3.905, -6.979], [-5.861, -3.95, -6.98], [-5.885, -0.035, -6.934], [-1.969, -0.001, -6.942], [-7.861, -3.931, -5.61], [-7.861, 0.0, -5.61], [-3.93, -3.931, -5.61], [-3.93, 0.0, -5.61], [0.0, 0.0, -5.61], [-7.861, -1.965, -4.171], [-7.861, 1.965, -4.171], [-3.93, -1.965, -4.171], [-3.93, 1.965, -4.171], [-3.93, -5.896, -4.171], [-9.826, -1.965, -2.731], [-1.965, -1.965, -2.731], [-5.896, -1.965, -2.731], [-5.896, 1.965, -2.731], [-5.896, -5.896, -2.731], [-9.826, -3.931, -1.39], [-1.965, -3.931, -1.39], [-5.896, -3.931, -1.39], [-5.896, 0.0, -1.39], [-1.965, 0.0, -1.39], [-7.861, -3.931, -0.048], [-7.861, 0.0, -0.048], [-3.93, -3.931, -0.048], [-3.93, 0.0, -0.048], [0.0, 0.0, -0.048], [-7.861, -1.965, 1.39], [-7.861, 1.965, 1.39], [-3.93, -1.965, 1.39], [-3.93, 1.965, 1.39], [-3.93, -5.896, 1.39], [-9.826, -1.965, 2.83], [-1.965, -1.965, 2.83], [-5.896, -1.965, 2.83], [-5.896, 1.965, 2.83], [-5.896, -5.896, 2.83], [-9.826, -3.931, 4.172], [-1.965, -3.931, 4.172], [-5.896, -3.931, 4.172], [-5.896, 0.0, 4.172], [-1.965, 0.0, 4.172], [-7.861, -3.931, 5.513], [-7.861, 0.0, 5.513], [-3.93, -3.931, 5.513], [-3.93, 0.0, 5.513], [0.0, 0.0, 5.513], [-7.863, -1.964, 6.942], [-7.878, 1.966, 6.944], [-3.933, -1.968, 6.957], [-3.916, 1.961, 6.941], [-3.924, -5.894, 6.965], [-5.896, 1.968, 8.346], [-5.91, -1.975, 8.385], [-9.807, -1.951, 8.402], [-5.895, -5.912, 8.404], [-1.971, -1.959, 8.405], [-5.917, 0.015, 9.68], [-9.77, -3.949, 9.705], [-5.95, -3.938, 9.75], [-1.983, -3.921, 9.76], [-1.926, -0.004, 9.761], [-3.969, 0.011, 11.018], [-11.675, -3.94, 11.076], [-7.842, 0.057, 11.083], [-3.994, -3.947, 11.083], [-7.889, -3.959, 11.178], [-3.988, -1.94, 12.436], [-7.935, -1.898, 12.539], [-4.026, -5.938, 12.549], [-7.76, 2.006, 12.568], [-3.842, 1.852, 12.602], [-1.993, -1.578, 13.798], [-9.943, -1.324, 13.829], [-5.936, -2.0, 13.903], [-1.946, 0.904, 13.965], [-5.776, 1.763, 14.08], [-6.307, -3.882, 15.37], [-2.127, -3.41, 15.388], [-6.102, -0.164, 15.471], [-8.765, -4.379, 15.636], [-4.948, -5.799, 15.868], [-7.743, 3.236, 17.46], [-3.254, -0.199, 17.468], [-9.22, -2.068, 17.508], [-5.778, -2.718, 17.615], [-9.207, -4.495, 18.157], [-5.321, -6.6, 18.201], [-7.257, -0.684, 18.163], [-3.237, -2.598, 18.184], [-8.631, 1.369, 18.731], [-5.141, 0.766, 18.767], [-6.742, -4.574, 18.842], [-3.202, -5.086, 18.846], [-7.674, -1.498, 20.407], [-1.748, 0.41, 20.471], [-4.081, -2.139, 20.427], [-10.013, -4.122, 20.448], [-10.112, -1.643, 21.125], [-4.216, 0.304, 21.108], [-8.275, -5.091, 21.787], [-2.359, -3.12, 21.793], [-4.717, -5.706, 21.798], [-6.678, 0.211, 21.765], [-9.157, -2.127, 23.379], [-3.268, -0.157, 23.382], [-5.724, -2.704, 23.427], [-7.685, 3.196, 23.447], [-5.187, -6.564, 24.095], [-7.161, -0.675, 24.059], [-3.227, -2.631, 24.074], [-9.118, -4.606, 24.086], [-6.623, -4.534, 24.732], [-8.594, 1.356, 24.716], [-3.185, -5.112, 24.78], [-5.139, 0.786, 24.77], [-7.633, -1.54, 26.353], [-1.734, 0.415, 26.397], [-4.074, -2.142, 26.364], [-9.994, -4.12, 26.373], [-10.097, -1.663, 27.038], [-4.201, 0.322, 27.04], [-8.28, -5.089, 27.744], [-2.328, -3.124, 27.69], [-4.673, -5.746, 27.768], [-6.67, 0.222, 27.652]]}, "structure_relaxed_in_r2scan": {"lattice_angstrom": [[-7.861, 3.931, 0.0], [-3.93, -7.861, 0.0], [0.497, -3.848, 45.366]], "species": ["Se", "Se", "Se", "Se", "Rh", "Rh", "Rh", "Rh", "Se", "Se", "Se", "Se", "Se", "Se", "Ga", "Se", "Se", "Ga", "Ga", "Ga", "Ga", "Ga", "As", "As", "As", "As", "As", "Ga", "Ga", "Ga", "Ga", "Ga", "P", "P", "P", "P", "P", "Ga", "Ga", "Ga", "Ga", "Ga", "As", "As", "As", "As", "As", "Ga", "Ga", "Ga", "Ga", "Ga", "P", "P", "P", "P", "P", "Ga", "Ga", "Ga", "Ga", "Ga", "As", "As", "As", "As", "As", "Ga", "Ga", "Ga", "Ga", "Ga", "P", "P", "P", "P", "P", "Ga", "Ga", "Ga", "Ga", "Ga", "As", "As", "As", "As", "As", "Ga", "Ga", "Ga", "Ga", "Ga", "P", "P", "P", "P", "P", "Ga", "Ga", "Ga", "Ga", "Ga", "As", "As", "As", "As", "As", "Ga", "Ga", "Ga", "Ga", "Ga", "Ga", "Se", "Se", "Se", "Se", "Se", "Se", "Se", "Se", "Rh", "Rh", "Rh", "Rh", "Se", "Se", "Se", "Se", "Se", "Se", "Se", "Se", "Rh", "Rh", "Se", "Se", "Se", "Se", "Se", "Se", "Se", "Se", "Rh", "Rh", "Rh", "Rh", "Se", "Se", "Se", "Se", "Se", "Se", "Se", "Se", "Rh", "Rh", "Se", "Se", "Se", "Se"], "cartesian_positions_angstrom": [[-6.094, 1.186, -16.108], [-1.754, -2.225, -16.002], [-7.655, -4.199, -15.988], [-4.141, -4.742, -15.885], [-7.507, 3.238, -15.41], [-3.643, 1.072, -15.401], [-5.552, -2.761, -15.282], [-9.536, -0.796, -15.281], [-7.031, -0.694, -14.829], [-5.101, -6.632, -14.703], [-3.601, -1.337, -14.643], [-9.511, -3.251, -14.65], [-8.014, 2.641, -13.068], [-4.293, 1.41, -13.013], [-6.573, 0.614, -12.759], [-6.114, -3.54, -12.734], [-9.939, -0.552, -12.648], [-4.116, -3.98, -11.422], [-10.822, -4.017, -11.227], [-8.275, -3.911, -11.198], [-8.017, -0.091, -11.015], [-4.007, 0.117, -10.966], [-3.944, -5.966, -9.932], [-3.906, -2.022, -9.88], [-7.848, 2.006, -9.723], [-7.879, -2.035, -9.656], [-7.848, -5.79, -9.61], [-9.902, -1.93, -8.328], [-1.954, -1.911, -8.316], [-5.863, -1.972, -8.321], [-5.805, -5.936, -8.31], [-5.939, 1.931, -8.221], [-9.852, -3.91, -6.955], [-1.981, -3.902, -6.978], [-5.861, -3.944, -6.98], [-5.879, -0.038, -6.935], [-1.971, 0.005, -6.938], [-7.861, -3.931, -5.61], [-7.861, 0.0, -5.61], [-3.93, -3.931, -5.61], [-3.93, 0.0, -5.61], [0.0, 0.0, -5.61], [-7.861, -1.965, -4.171], [-7.861, 1.965, -4.171], [-3.93, -1.965, -4.171], [-3.93, 1.965, -4.171], [-3.93, -5.896, -4.171], [-9.826, -1.965, -2.731], [-1.965, -1.965, -2.731], [-5.896, -1.965, -2.731], [-5.896, 1.965, -2.731], [-5.896, -5.896, -2.731], [-9.826, -3.931, -1.39], [-1.965, -3.931, -1.39], [-5.896, -3.931, -1.39], [-5.896, 0.0, -1.39], [-1.965, 0.0, -1.39], [-7.861, -3.931, -0.048], [-7.861, 0.0, -0.048], [-3.93, -3.931, -0.048], [-3.93, 0.0, -0.048], [0.0, 0.0, -0.048], [-7.861, -1.965, 1.39], [-7.861, 1.965, 1.39], [-3.93, -1.965, 1.39], [-3.93, 1.965, 1.39], [-3.93, -5.896, 1.39], [-9.826, -1.965, 2.83], [-1.965, -1.965, 2.83], [-5.896, -1.965, 2.83], [-5.896, 1.965, 2.83], [-5.896, -5.896, 2.83], [-9.826, -3.931, 4.172], [-1.965, -3.931, 4.172], [-5.896, -3.931, 4.172], [-5.896, 0.0, 4.172], [-1.965, 0.0, 4.172], [-7.861, -3.931, 5.513], [-7.861, 0.0, 5.513], [-3.93, -3.931, 5.513], [-3.93, 0.0, 5.513], [0.0, 0.0, 5.513], [-7.866, -1.964, 6.946], [-7.876, 1.966, 6.946], [-3.938, -1.967, 6.959], [-3.918, 1.959, 6.945], [-3.927, -5.893, 6.969], [-5.897, 1.962, 8.353], [-5.913, -1.978, 8.394], [-9.811, -1.951, 8.408], [-5.899, -5.911, 8.414], [-1.974, -1.959, 8.405], [-5.92, 0.01, 9.691], [-9.773, -3.953, 9.711], [-5.953, -3.938, 9.763], [-1.987, -3.917, 9.761], [-1.928, -0.008, 9.766], [-3.965, 0.001, 11.017], [-11.678, -3.947, 11.072], [-7.855, 0.05, 11.076], [-3.994, -3.949, 11.082], [-7.898, -3.959, 11.177], [-3.993, -1.947, 12.452], [-7.96, -1.892, 12.544], [-4.011, -5.939, 12.546], [-7.782, 1.988, 12.576], [-3.849, 1.855, 12.605], [-2.006, -1.559, 13.826], [-9.958, -1.293, 13.87], [-5.955, -1.999, 13.905], [-1.928, 0.917, 13.94], [-5.8, 1.74, 14.06], [-6.337, -3.898, 15.354], [-2.13, -3.359, 15.454], [-6.13, -0.171, 15.504], [-8.782, -4.411, 15.616], [-4.929, -5.781, 15.867], [-7.738, 3.244, 17.462], [-3.246, -0.193, 17.402], [-9.204, -2.054, 17.471], [-5.777, -2.72, 17.589], [-9.208, -4.483, 18.129], [-5.343, -6.593, 18.18], [-7.229, -0.671, 18.106], [-3.224, -2.6, 18.125], [-8.64, 1.361, 18.696], [-5.142, 0.782, 18.731], [-6.762, -4.583, 18.824], [-3.206, -5.072, 18.817], [-7.668, -1.478, 20.376], [-1.753, 0.416, 20.46], [-4.075, -2.116, 20.399], [-10.01, -4.098, 20.428], [-10.132, -1.628, 21.098], [-4.233, 0.325, 21.079], [-8.281, -5.101, 21.786], [-2.373, -3.13, 21.781], [-4.721, -5.696, 21.803], [-6.675, 0.214, 21.766], [-9.17, -2.125, 23.357], [-3.279, -0.153, 23.36], [-5.703, -2.695, 23.423], [-7.665, 3.214, 23.449], [-5.182, -6.555, 24.093], [-7.153, -0.676, 24.044], [-3.221, -2.632, 24.062], [-9.118, -4.61, 24.082], [-6.634, -4.542, 24.716], [-8.602, 1.346, 24.69], [-3.164, -5.114, 24.793], [-5.128, 0.78, 24.781], [-7.615, -1.546, 26.334], [-1.715, 0.419, 26.38], [-4.048, -2.133, 26.356], [-9.969, -4.109, 26.379], [-10.061, -1.678, 27.062], [-4.163, 0.299, 27.053], [-8.26, -5.11, 27.758], [-2.301, -3.143, 27.689], [-4.653, -5.766, 27.792], [-6.642, 0.203, 27.663]]}}], "notes_on_the_results": {"notes": ["the search could add or remove atoms at the chemical potentials given, as if from a reservoir, and the interface energy includes what that gained; had the two crystals been their only source, with pure elements left over or the alloy's proportions shifted, the same cells would give 0.94 J/m², or less if those elements reacted in turn", "along (001) this ordered alloy is a stack of pure planes, and the search tried only three of each face's four endings, so which parent compound's layer meets the contact, and a surplus of up to a plane, may come from that limit or from only a slight preference"]}, "run_times": ["structure search with the learned potential PET-MAD, 2 runs (140 to 161 atoms): 577 to 740 s each on 16 vCPUs (AMD EPYC).", "r²SCAN relaxation in our DFT code, 2 runs (140 to 161 atoms): 193 to 272 s each on 16 vCPUs (AMD EPYC, Intel Xeon).", "r²SCAN single point in our DFT code (140 atoms): 574 s on 60 vCPUs (Intel Xeon).", "r²SCAN single point in our DFT code (161 atoms): 189 s on 60 vCPUs (Intel Xeon)."]}